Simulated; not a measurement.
{"formula": "La2Ir12P7", "space_group": "P-6", "property": "relaxed structure and formation energy", "method": {"name": "r²SCAN", "program": "our DFT code", "known_error": "On compounds other than oxides and halides in our tests, it missed measured formation enthalpies by 0.06 eV per atom and volumes by 1.6% on average. Its competing phases and elements may have used any of our builds. Put on one zero, their energies agreed within 0.13 meV per atom in nine of ten, but about one magnetic run in fifty ended in another state."}, "notes": ["A learned potential took the relaxation's first steps, and DFT finished it. No distortion of lower symmetry was looked for, except any that an order of spins or orbitals brings, so the crystal may be unstable against one.", "The values with spin–orbit coupling rest on a further run, with no atom moved. All the others leave it out. In our tests on six compounds, our DFT code and VASP differed by 0.01 eV per atom on average in the coupling's effect on the formation energy.", "The hull is built from a list of measured and predicted phases of these elements, in the same method. Most of those were relaxed by a learned potential and then loosely by DFT, which in a few left the potential's cell as it was.", "In our tests the cohesive energies of 22 transition metals missed by 0.4 eV per atom on average, and a compound carries its elements' errors in proportion.", "The states at the Fermi level are averaged over about 0.1 eV.", "A label such as La1 counts that element's sites, in the structure's order.", "The formation energy is relative to double hcp La, fcc Ir and black P (measured enthalpies usually start from red P or else from white P, which lies higher).", "Our list of phases has no other structure of this formula, so none was compared."], "values": {"formation_energy_eV_per_atom": -0.682, "energy_above_hull_meV_per_atom": 78, "cohesive_energy_eV_per_atom": 6.26, "band_gap_eV": 0.0, "states_at_fermi_level_per_eV_per_atom": 0.55, "unenhanced_sommerfeld_coefficient_mJ_per_K2_per_mol_of_atoms": 1.29, "density_g_per_cm3": 14.49, "volume_Å3_per_atom": 15.29, "magnetic_order": "none", "formation_energy_with_spin_orbit_eV_per_atom": -0.652, "band_gap_with_spin_orbit_eV": 0.0, "states_at_fermi_level_with_spin_orbit_per_eV_per_atom": 0.49, "dimensions_of_bonding": 3, "is_polar": false, "nearest_neighbours_Å": {"Ir–P": 2.24, "La–P": 3.05, "La–Ir": 3.07}, "neighbours": {"La1": "12 Ir (6 at 3.07, 3 at 3.37 and 3 at 3.42 Å), 6 P at 3.09 Å and 2 La at 3.96 Å [LaP₆ trigonal prism]", "La2": "6 P at 3.05 Å, 12 Ir (6 at 3.11, 3 at 3.26 and 3 at 3.48 Å) and 2 La at 3.96 Å [LaP₆ trigonal prism]", "Ir1": "4 P (1 at 2.36, 1 at 2.37 and 2 at 2.58 Å), 5 Ir (2 at 2.78, 2 at 2.81 and 1 at 2.91 Å) and 3 La (2 at 3.11 and 1 at 3.42 Å) [IrP₄ tetrahedron, angles 100 to 116°]", "Ir2": "4 P (1 at 2.24, 1 at 2.30 and 2 at 2.53 Å), 7 Ir at 2.82 to 3.10 Å and 1 La at 3.37 Å [IrP₄ tetrahedron, uneven bonds, angles 101 to 113°]", "Ir3": "4 P (1 at 2.34, 1 at 2.38 and 2 at 2.64 Å), 5 Ir (2 at 2.78, 2 at 2.82 and 1 at 2.84 Å) and 3 La (2 at 3.07 and 1 at 3.48 Å) [IrP₄ tetrahedron, uneven bonds, angles 97 to 122°]", "Ir4": "5 P (1 at 2.34, 2 at 2.45 and 2 at 3.06 Å), 7 Ir at 2.81 to 3.10 Å and 1 La at 3.26 Å", "P1": "9 Ir (3 at 2.24 and 6 at 3.06 Å) [PIr₃ trigonal plane]", "P2 and P3": "7 Ir at 2.30 to 2.64 Å and 2 La at 3.05 to 3.09 Å"}, "lowest_mixture_of_other_formulas": [{"formula": "Ir2P", "space_group": "Fm-3m", "share_of_atoms": 0.486, "formation_energy_eV_per_atom": -0.475, "structure_is_from": "the Materials Project"}, {"formula": "La4Ir8P7", "space_group": "P2_1/m", "share_of_atoms": 0.362, "formation_energy_eV_per_atom": -1.154, "structure_is_by_analogy": true}, {"formula": "LaIr5P2", "space_group": "Immm", "share_of_atoms": 0.152, "formation_energy_eV_per_atom": -0.735, "structure_is_from": "Alexandria"}], "energy_above_that_mixture_meV_per_atom": 78}, "structure": {"cell": {"a": 9.682, "c": 3.955}, "sites": [["La", "1a", 0, 0, 0], ["La", "1d", "1/3", "2/3", 0.5], ["Ir", "3j", 0.1147, 0.3964, 0], ["Ir", "3j", 0.4013, 0.2278, 0], ["Ir", "3k", 0.0495, 0.7866, 0.5], ["Ir", "3k", 0.5111, 0.0556, 0.5], ["P", "1e", "2/3", "1/3", 0], ["P", "3j", 0.0731, 0.6182, 0], ["P", "3k", 0.266, 0.0478, 0.5]], "relaxed_in": "r²SCAN", "before_relaxation": {"source": "a calculated one from the Alexandria database", "space_group": "P-6", "cell": {"a": 9.741, "c": 3.975}, "sites": [["La", "1a", 0, 0, 0], ["La", "1d", "1/3", "2/3", 0.5], ["Ir", "3j", 0.116, 0.3967, 0], ["Ir", "3j", 0.4006, 0.2263, 0], ["Ir", "3k", 0.0491, 0.786, 0.5], ["Ir", "3k", 0.5106, 0.0582, 0.5], ["P", "1e", "2/3", "1/3", 0], ["P", "3j", 0.0728, 0.617, 0], ["P", "3k", 0.2644, 0.0475, 0.5]]}}, "notes_on_the_results": {"notes": ["Through its 6 P, each La shares faces with 2 La, edges with 12 Ir, and corners with 18 Ir. Through their 4 P, Ir1 and Ir3 each share edges with 3 La and 5 Ir, and corners with 2 La and 14 Ir (Ir–P–Ir 97 to 149°). Through its 4 P, Ir2 shares edges with 1 La and 7 Ir, and corners with 4 La and 12 Ir (Ir–P–Ir 103 to 149°). Through its 5 P, Ir4 shares edges with 1 La and 11 Ir, and corners with 4 La and 12 Ir (Ir–P–Ir 112 to 146°).", "No lower state came from starting with parallel or opposed spins."]}, "run_times": {"relaxation_and_ground_state": ["The learned potential PET-MAD, first guess at the structure, which DFT may not use (21 atoms): 15 s on 4 vCPUs (Intel Xeon).", "Our DFT code, r²SCAN single point, 3 runs (21 atoms): from 23 s (160 k-points, light settings) to 81 s (54 k-points, spin-polarised) on 4 vCPUs (Intel Xeon), summing to 2.3 min.", "Our DFT code, r²SCAN single point, 9 runs: from 9 s (21 atoms, 144 k-points, spin-polarised, light settings) to 77 s (42 atoms, 80 k-points, spin-polarised, light settings) on 16 vCPUs, summing to 5.2 min.", "Our DFT code, r²SCAN relaxation (21 atoms, 160 k-points, 7 steps): 22 s on 16 vCPUs (Intel Xeon).", "Our DFT code, r²SCAN single point with band energies (21 atoms, 160 k-points, bands at 113 k-points): 18 s on 16 vCPUs (AMD EPYC).", "Our DFT code, r²SCAN single point with density of states (21 atoms, 72 k-points, 576-point k-mesh for the density of states): 9 s on 16 vCPUs (AMD EPYC).", "Our DFT code, r²SCAN+SOC single point with density of states (21 atoms, 72 k-points, 576-point k-mesh for the density of states): 44 s on 16 vCPUs (AMD EPYC).", "Together these used 2.0 vCPU-hours."]}}